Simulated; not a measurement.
{"material": "amorphous Sc₀.₉Al₀.₁O₁.₅ on 4H-SiC", "family": "amorphous insulators on GaN and silicon carbide", "design": {"channel": "4H-SiC", "host": "Sc", "guest": "Al", "share": 0.1, "nitrogen": 0}, "what": "one periodic stack of amorphous Sc₀.₉Al₀.₁O₁.₅ and 4H-SiC(0001), with two interfaces", "formula": "Al4Sc36C120H24O72Si120", "method": "Quenched from the melt with the learned potential PET-MAD, and partly relaxed in r²SCAN with the channel's inner planes held. The barriers use this stack's line-up, HSE06 edges for the channel, and dielectric-dependent PBE0 edges for the vibrating glass. The channel is two mirrored halves, whose backs are capped with hydrogen and face each other across a gap.", "check_against_measurements": {"summary": "Barriers for holes were compared with 18 photoemission values from three groups, mostly of simple oxides on GaN. A change of insulator within one group's values was 0.63 eV off, against 1.03 eV for predicting no change, but among the metal oxides alone it was hardly better than predicting no change. Barriers for electrons failed the same check (1.6 eV off, no better than no change), and oxynitrides, the interface's own dipole and the other properties are unchecked.", "properties": {"barrier for holes": {"bar": "missed, with an error in a change of 0.63 eV, where 0.5 was allowed and predicting no change gives 1.03", "least_change_taken_as_resolved": "0.65 eV"}}, "failed": {"barrier for electrons": "an error in a change of 1.63 eV, against a bar of 0.50 and 1.60 for predicting no change"}}, "known_limit": "Against 12 measured cases on GaN and SiC, ten of this method's conduction edges were within about 0.8 eV, as often high as low. MgO's was about 3 eV too low, and that of an oxide of Al and Ti 1.5 eV too high. So a change in the barrier for electrons between insulators was no better than predicting none.", "caveats": ["By our own rule, a cell is partly crystallised if its cations' strongest Bragg peak is over half a perfect crystal's. Glassy ones have 0.15 to 0.4 of it, and some lie between.", "The hybrid's gaps of these glasses can miss those of real films by about 2 eV either way. Silica's is 9.9 eV against a measured 8.9 (Afanas'ev and Stesmans, 2000), and MgO's barriers on GaN are 2.3 eV for holes and 0.1 for electrons, against a measured 1.2 and 2.8 (Supardan and colleagues, 2019)."], "quench_ps": 13.8, "partly_crystallised": false, "strongest_bragg_peak_of_the_cations": 0.353, "barriers_ev": {"electrons": 0.825, "holes": 1.997}, "r2scan_gap_at_one_k_point_ev": 1.854, "largest_force_left_ev_angstrom": 0.038, "structure_from_learned_potential": {"lattice_angstrom": [[9.228, 5.328, 0.0], [-9.228, 5.328, 0.0], [0.0, 0.0, 43.628]], "sites_fractional": [["Si", 0.0016, 0.5021, 0.627], ["Si", 0.165, 0.8354, 0.6288], ["Si", 0.9981, 0.0012, 0.629], ["Si", 0.1606, 0.3324, 0.628], ["Si", 0.3348, 0.6708, 0.6285], ["Si", 0.3359, 0.1695, 0.6283], ["Si", 0.4957, 0.5001, 0.6281], ["Si", 0.6647, 0.8319, 0.6295], ["Si", 0.4988, 0.0004, 0.6271], ["Si", 0.6675, 0.3343, 0.6279], ["Si", 0.829, 0.6637, 0.6299], ["Si", 0.8306, 0.1698, 0.6283], ["C", 0.1679, 0.6703, 0.6139], ["C", 0.3316, 0.0009, 0.6138], ["C", 0.1666, 0.1671, 0.6143], ["C", 0.3296, 0.5006, 0.6143], ["C", 0.5009, 0.8344, 0.6137], ["C", 0.5006, 0.3356, 0.6141], ["C", 0.6645, 0.6661, 0.6143], ["C", 0.8314, 0.0008, 0.615], ["C", 0.6647, 0.1673, 0.6132], ["C", 0.8335, 0.501, 0.6139], ["C", 0.9967, 0.8328, 0.6151], ["C", 0.9973, 0.3339, 0.613], ["Si", 0.1671, 0.6676, 0.5705], ["Si", 0.3327, 0.0, 0.5705], ["Si", 0.1666, 0.1665, 0.5707], ["Si", 0.3326, 0.5002, 0.5707], ["Si", 0.5003, 0.8333, 0.5705], ["Si", 0.5001, 0.3337, 0.5706], ["Si", 0.6664, 0.6667, 0.5709], ["Si", 0.8328, 0.9999, 0.5711], ["Si", 0.6665, 0.1668, 0.5703], ["Si", 0.8332, 0.5003, 0.5706], ["Si", 0.9991, 0.8331, 0.5711], ["Si", 0.9994, 0.3333, 0.5702], ["C", 0.1667, 0.5, 0.5561], ["C", 0.3333, 0.8333, 0.5561], ["C", 0.1667, 1.0, 0.5561], ["C", 0.3333, 0.3333, 0.5561], ["C", 0.5, 0.6667, 0.5561], ["C", 0.5, 0.1667, 0.5561], ["C", 0.6667, 0.5, 0.5561], ["C", 0.8333, 0.8333, 0.5561], ["C", 0.6667, 1.0, 0.5561], ["C", 0.8333, 0.3333, 0.5561], ["C", 0.0, 0.6667, 0.5561], ["C", 0.0, 0.1667, 0.5561], ["Si", 0.1667, 0.5, 0.5127], ["Si", 0.3333, 0.8333, 0.5127], ["Si", 0.1667, 1.0, 0.5127], ["Si", 0.3333, 0.3333, 0.5127], ["Si", 0.5, 0.6667, 0.5127], ["Si", 0.5, 0.1667, 0.5127], ["Si", 0.6667, 0.5, 0.5127], ["Si", 0.8333, 0.8333, 0.5127], ["Si", 0.6667, 1.0, 0.5127], ["Si", 0.8333, 0.3333, 0.5127], ["Si", 0.0, 0.6667, 0.5127], ["Si", 0.0, 0.1667, 0.5127], ["C", 0.1667, 0.6667, 0.4983], ["C", 0.3333, 0.0, 0.4983], ["C", 0.1667, 0.1667, 0.4983], ["C", 0.3333, 0.5, 0.4983], ["C", 0.5, 0.8333, 0.4983], ["C", 0.5, 0.3333, 0.4983], ["C", 0.6667, 0.6667, 0.4983], ["C", 0.8333, 0.0, 0.4983], ["C", 0.6667, 0.1667, 0.4983], ["C", 0.8333, 0.5, 0.4983], ["C", 0.0, 0.8333, 0.4983], ["C", 0.0, 0.3333, 0.4983], ["Si", 0.1667, 0.6667, 0.455], ["Si", 0.3333, 0.0, 0.455], ["Si", 0.1667, 0.1667, 0.455], ["Si", 0.3333, 0.5, 0.455], ["Si", 0.5, 0.8333, 0.455], ["Si", 0.5, 0.3333, 0.455], ["Si", 0.6667, 0.6667, 0.455], ["Si", 0.8333, 0.0, 0.455], ["Si", 0.6667, 0.1667, 0.455], ["Si", 0.8333, 0.5, 0.455], ["Si", 0.0, 0.8333, 0.455], ["Si", 0.0, 0.3333, 0.455], ["C", 1.0, 0.5, 0.4407], ["C", 0.1667, 0.8333, 0.4407], ["C", 0.0, 0.0, 0.4407], ["C", 0.1667, 0.3333, 0.4407], ["C", 0.3333, 0.6667, 0.4407], ["C", 0.3333, 0.1667, 0.4407], ["C", 0.5, 0.5, 0.4407], ["C", 0.6667, 0.8333, 0.4407], ["C", 0.5, 1.0, 0.4407], ["C", 0.6667, 0.3333, 0.4407], ["C", 0.8333, 0.6667, 0.4407], ["C", 0.8333, 0.1667, 0.4407], ["Si", 1.0, 0.5, 0.3973], ["Si", 0.1667, 0.8333, 0.3973], ["Si", 0.0, 0.0, 0.3973], ["Si", 0.1667, 0.3333, 0.3973], ["Si", 0.3333, 0.6667, 0.3973], ["Si", 0.3333, 0.1667, 0.3973], ["Si", 0.5, 0.5, 0.3973], ["Si", 0.6667, 0.8333, 0.3973], ["Si", 0.5, 1.0, 0.3973], ["Si", 0.6667, 0.3333, 0.3973], ["Si", 0.8333, 0.6667, 0.3973], ["Si", 0.8333, 0.1667, 0.3973], ["C", 0.1667, 0.6667, 0.3828], ["C", 0.3333, 0.0, 0.3828], ["C", 0.1667, 0.1667, 0.3828], ["C", 0.3333, 0.5, 0.3828], ["C", 0.5, 0.8333, 0.3828], ["C", 0.5, 0.3333, 0.3828], ["C", 0.6667, 0.6667, 0.3828], ["C", 0.8333, 0.0, 0.3828], ["C", 0.6667, 0.1667, 0.3828], ["C", 0.8333, 0.5, 0.3828], ["C", 0.0, 0.8333, 0.3828], ["C", 0.0, 0.3333, 0.3828], ["H", 0.1667, 0.6667, 0.3583], ["H", 0.3333, 0.0, 0.3583], ["H", 0.1667, 0.1667, 0.3583], ["H", 0.3333, 0.5, 0.3583], ["H", 0.5, 0.8333, 0.3583], ["H", 0.5, 0.3333, 0.3583], ["H", 0.6667, 0.6667, 0.3583], ["H", 0.8333, 0.0, 0.3583], ["H", 0.6667, 0.1667, 0.3583], ["H", 0.8333, 0.5, 0.3583], ["H", 0.0, 0.8333, 0.3583], ["H", 0.0, 0.3333, 0.3583], ["Si", 0.9967, 0.5038, 0.9989], ["Si", 0.1644, 0.8347, 0.9977], ["Si", 0.9969, 0.9998, 0.9997], ["Si", 0.1666, 0.3359, 0.0079], ["Si", 0.3343, 0.6736, 0.9978], ["Si", 0.3304, 0.1651, 0.0012], ["Si", 0.5038, 0.4999, 0.9988], ["Si", 0.6674, 0.8336, 0.9997], ["Si", 0.4996, 0.0041, 0.9998], ["Si", 0.6684, 0.335, 0.0004], ["Si", 0.8319, 0.6683, 0.0003], ["Si", 0.8305, 0.1654, 0.0003], ["C", 0.1655, 0.6684, 0.0131], ["C", 0.3304, 0.9988, 0.0145], ["C", 0.1643, 0.1671, 0.0148], ["C", 0.335, 0.5036, 0.0128], ["C", 0.5009, 0.8364, 0.0137], ["C", 0.4989, 0.332, 0.0143], ["C", 0.6654, 0.6671, 0.0149], ["C", 0.8331, 0.0012, 0.0146], ["C", 0.667, 0.1681, 0.0149], ["C", 0.8324, 0.5017, 0.015], ["C", 0.0003, 0.8359, 0.014], ["C", 0.9986, 0.3357, 0.0138], ["Si", 0.1665, 0.6679, 0.0568], ["Si", 0.3328, 0.9991, 0.0575], ["Si", 0.166, 0.1659, 0.0587], ["Si", 0.3346, 0.5018, 0.0579], ["Si", 0.5001, 0.8342, 0.0571], ["Si", 0.5006, 0.3333, 0.0576], ["Si", 0.6667, 0.6667, 0.0576], ["Si", 0.8327, 0.9994, 0.0577], ["Si", 0.6662, 0.1663, 0.0578], ["Si", 0.8332, 0.5007, 0.0578], ["Si", 0.0001, 0.8335, 0.0573], ["Si", 0.9991, 0.3339, 0.0583], ["C", 0.1667, 0.5, 0.072], ["C", 0.3333, 0.8333, 0.072], ["C", 0.1667, 1.0, 0.072], ["C", 0.3333, 0.3333, 0.072], ["C", 0.5, 0.6667, 0.072], ["C", 0.5, 0.1667, 0.072], ["C", 0.6667, 0.5, 0.072], ["C", 0.8333, 0.8333, 0.072], ["C", 0.6667, 1.0, 0.072], ["C", 0.8333, 0.3333, 0.072], ["C", 0.0, 0.6667, 0.072], ["C", 0.0, 0.1667, 0.072], ["Si", 0.1667, 0.5, 0.1154], ["Si", 0.3333, 0.8333, 0.1154], ["Si", 0.1667, 1.0, 0.1154], ["Si", 0.3333, 0.3333, 0.1154], ["Si", 0.5, 0.6667, 0.1154], ["Si", 0.5, 0.1667, 0.1154], ["Si", 0.6667, 0.5, 0.1154], ["Si", 0.8333, 0.8333, 0.1154], ["Si", 0.6667, 1.0, 0.1154], ["Si", 0.8333, 0.3333, 0.1154], ["Si", 0.0, 0.6667, 0.1154], ["Si", 0.0, 0.1667, 0.1154], ["C", 0.1667, 0.6667, 0.1299], ["C", 0.3333, 0.0, 0.1299], ["C", 0.1667, 0.1667, 0.1299], ["C", 0.3333, 0.5, 0.1299], ["C", 0.5, 0.8333, 0.1299], ["C", 0.5, 0.3333, 0.1299], ["C", 0.6667, 0.6667, 0.1299], ["C", 0.8333, 0.0, 0.1299], ["C", 0.6667, 0.1667, 0.1299], ["C", 0.8333, 0.5, 0.1299], ["C", 0.0, 0.8333, 0.1299], ["C", 0.0, 0.3333, 0.1299], ["Si", 0.1667, 0.6667, 0.1731], ["Si", 0.3333, 0.0, 0.1731], ["Si", 0.1667, 0.1667, 0.1731], ["Si", 0.3333, 0.5, 0.1731], ["Si", 0.5, 0.8333, 0.1731], ["Si", 0.5, 0.3333, 0.1731], ["Si", 0.6667, 0.6667, 0.1731], ["Si", 0.8333, 0.0, 0.1731], ["Si", 0.6667, 0.1667, 0.1731], ["Si", 0.8333, 0.5, 0.1731], ["Si", 0.0, 0.8333, 0.1731], ["Si", 0.0, 0.3333, 0.1731], ["C", 1.0, 0.5, 0.1874], ["C", 0.1667, 0.8333, 0.1874], ["C", 0.0, 0.0, 0.1874], ["C", 0.1667, 0.3333, 0.1874], ["C", 0.3333, 0.6667, 0.1874], ["C", 0.3333, 0.1667, 0.1874], ["C", 0.5, 0.5, 0.1874], ["C", 0.6667, 0.8333, 0.1874], ["C", 0.5, 1.0, 0.1874], ["C", 0.6667, 0.3333, 0.1874], ["C", 0.8333, 0.6667, 0.1874], ["C", 0.8333, 0.1667, 0.1874], ["Si", 1.0, 0.5, 0.2308], ["Si", 0.1667, 0.8333, 0.2308], ["Si", 0.0, 0.0, 0.2308], ["Si", 0.1667, 0.3333, 0.2308], ["Si", 0.3333, 0.6667, 0.2308], ["Si", 0.3333, 0.1667, 0.2308], ["Si", 0.5, 0.5, 0.2308], ["Si", 0.6667, 0.8333, 0.2308], ["Si", 0.5, 1.0, 0.2308], ["Si", 0.6667, 0.3333, 0.2308], ["Si", 0.8333, 0.6667, 0.2308], ["Si", 0.8333, 0.1667, 0.2308], ["C", 0.1667, 0.6667, 0.2453], ["C", 0.3333, 0.0, 0.2453], ["C", 0.1667, 0.1667, 0.2453], ["C", 0.3333, 0.5, 0.2453], ["C", 0.5, 0.8333, 0.2453], ["C", 0.5, 0.3333, 0.2453], ["C", 0.6667, 0.6667, 0.2453], ["C", 0.8333, 0.0, 0.2453], ["C", 0.6667, 0.1667, 0.2453], ["C", 0.8333, 0.5, 0.2453], ["C", 0.0, 0.8333, 0.2453], ["C", 0.0, 0.3333, 0.2453], ["H", 0.1667, 0.6667, 0.2698], ["H", 0.3333, 0.0, 0.2698], ["H", 0.1667, 0.1667, 0.2698], ["H", 0.3333, 0.5, 0.2698], ["H", 0.5, 0.8333, 0.2698], ["H", 0.5, 0.3333, 0.2698], ["H", 0.6667, 0.6667, 0.2698], ["H", 0.8333, 0.0, 0.2698], ["H", 0.6667, 0.1667, 0.2698], ["H", 0.8333, 0.5, 0.2698], ["H", 0.0, 0.8333, 0.2698], ["H", 0.0, 0.3333, 0.2698], ["O", 0.8333, 0.1831, 0.6657], ["O", 0.7718, 0.5272, 0.8209], ["O", 0.5486, 0.9212, 0.9008], ["O", 0.1525, 0.1881, 0.7152], ["O", 0.7339, 0.8405, 0.9048], ["O", 0.2366, 0.0821, 0.7816], ["Sc", 0.5099, 0.864, 0.697], ["Sc", 0.1618, 0.0263, 0.9296], ["O", 0.2555, 0.5128, 0.723], ["O", 0.3621, 0.2578, 0.9068], ["O", 0.4828, 0.457, 0.7263], ["O", 0.8322, 0.6693, 0.9631], ["Sc", 0.8281, 0.324, 0.9316], ["O", 0.1422, 0.6628, 0.8368], ["O", 0.9771, 0.4959, 0.962], ["O", 0.0508, 0.7437, 0.775], ["O", 0.9514, 0.3444, 0.844], ["Sc", 0.9709, 0.6584, 0.9307], ["O", 0.4488, 0.3757, 0.853], ["Sc", 0.6829, 0.0929, 0.8769], ["Sc", 0.5418, 0.7539, 0.8757], ["O", 0.7258, 0.0789, 0.7931], ["O", 0.4841, 0.4972, 0.666], ["Al", 0.3651, 0.4094, 0.888], ["Sc", 0.8802, 0.8157, 0.8804], ["Sc", 0.0858, 0.4431, 0.7538], ["O", 0.1567, 0.8352, 0.9598], ["Sc", 0.4404, 0.5872, 0.754], ["O", 0.6544, 0.8189, 0.6673], ["O", 0.6304, 0.2326, 0.9037], ["Sc", 0.7369, 0.1981, 0.7519], ["O", 0.1331, 0.214, 0.835], ["O", 0.6725, 0.3292, 0.6656], ["O", 0.598, 0.2344, 0.7841], ["O", 0.9436, 0.0022, 0.796], ["O", 0.3479, 0.1717, 0.6664], ["O", 0.2965, 0.0138, 0.8502], ["O", 0.5322, 0.8829, 0.8365], ["O", 0.2614, 0.7344, 0.8919], ["Sc", 0.9533, 0.1469, 0.6957], ["Sc", 0.1769, 0.6767, 0.6922], ["Sc", 0.2787, 0.3995, 0.8115], ["O", 0.3191, 0.8227, 0.7204], ["O", 0.6711, 0.3273, 0.9629], ["Sc", 0.4959, 0.3038, 0.754], ["O", 0.343, 0.0106, 0.9102], ["Al", 0.2331, 0.8792, 0.8802], ["O", 0.5771, 0.7499, 0.7239], ["O", 0.8555, 0.178, 0.9055], ["O", 0.997, 0.8416, 0.84], ["O", 0.5139, 0.5003, 0.9624], ["Sc", 0.7756, 0.3448, 0.8181], ["Sc", 0.3322, 0.7174, 0.8163], ["O", 0.8119, 0.6495, 0.6672], ["Sc", 0.0135, 0.199, 0.8751], ["Sc", 0.9854, 0.6819, 0.8165], ["O", 0.7996, 0.6358, 0.9054], ["Sc", 0.5281, 0.0436, 0.8094], ["O", 0.6103, 0.052, 0.7204], ["O", 0.7944, 0.7038, 0.7336], ["O", 0.6941, 0.7387, 0.8473], ["O", 0.342, 0.6898, 0.9612], ["O", 0.4866, 0.5816, 0.9018], ["Sc", 0.3045, 0.3874, 0.6968], ["O", 0.1645, 0.8403, 0.6669], ["Al", 0.7393, 0.8282, 0.7467], ["O", 0.0037, 0.0104, 0.6671], ["Sc", 0.1754, 0.0237, 0.6918], ["O", 0.0031, 0.0105, 0.9621], ["Sc", 0.0703, 0.0839, 0.7565], ["O", 0.3122, 0.1545, 0.9641], ["O", 0.6837, 0.8377, 0.9625], ["O", 0.456, 0.4395, 0.7876], ["Sc", 0.1092, 0.5267, 0.8745], ["O", 0.9584, 0.4929, 0.9039], ["Sc", 0.7302, 0.8996, 0.8161], ["O", 0.3655, 0.8839, 0.7882], ["O", 0.6378, 0.751, 0.7814], ["O", 0.8671, 0.0049, 0.7344], ["O", 0.0156, 0.0461, 0.9021], ["O", 0.0865, 0.9049, 0.7295], ["Sc", 0.6533, 0.6413, 0.6931], ["O", 0.9066, 0.3617, 0.783], ["Sc", 0.6568, 0.6543, 0.9334], ["Sc", 0.2698, 0.929, 0.7541], ["O", 0.1462, 0.3235, 0.6653], ["O", 0.9961, 0.5865, 0.7222], ["O", 0.3762, 0.1226, 0.7271], ["O", 0.3908, 0.5827, 0.8385], ["O", 0.8346, 0.1694, 0.9631], ["Sc", 0.8513, 0.4061, 0.6956], ["O", 0.0111, 0.5103, 0.6645], ["O", 0.613, 0.1891, 0.8448], ["O", 0.3405, 0.6862, 0.6663], ["O", 0.1118, 0.2839, 0.7761], ["O", 0.925, 0.2975, 0.7229], ["Sc", 0.1365, 0.0332, 0.822], ["O", 0.4989, 0.0019, 0.6646], ["O", 0.8323, 0.057, 0.8494], ["O", 0.072, 0.8366, 0.9009], ["O", 0.2727, 0.5631, 0.7837], ["Al", 0.964, 0.7197, 0.7392], ["Sc", 0.8394, 0.0099, 0.934], ["Sc", 0.5901, 0.5473, 0.8258], ["O", 0.6723, 0.3268, 0.7264], ["Sc", 0.5297, 0.1629, 0.6948], ["O", 0.4936, 0.0184, 0.9624], ["Sc", 0.4551, 0.1997, 0.8718], ["Sc", 0.489, 0.1954, 0.9379], ["O", 0.1903, 0.3935, 0.8861], ["Sc", 0.3841, 0.8472, 0.9312], ["Sc", 0.9466, 0.2009, 0.8087]]}, "structure_after_r2scan": {"lattice_angstrom": [[9.228, 5.328, 0.0], [-9.228, 5.328, 0.0], [0.0, 0.0, 43.628]], "sites_fractional": [["Si", 0.0029, 0.501, 0.6264], ["Si", 0.1663, 0.8342, 0.6278], ["Si", 0.0003, 0.9998, 0.6285], ["Si", 0.1628, 0.331, 0.6281], ["Si", 0.336, 0.669, 0.6282], ["Si", 0.3374, 0.1687, 0.6282], ["Si", 0.4979, 0.4993, 0.6277], ["Si", 0.666, 0.8304, 0.6293], ["Si", 0.5003, 0.9985, 0.6271], ["Si", 0.6694, 0.3332, 0.628], ["Si", 0.8311, 0.6633, 0.6291], ["Si", 0.8332, 0.1692, 0.6286], ["C", 0.1693, 0.6692, 0.6135], ["C", 0.3336, 0.0004, 0.6138], ["C", 0.1682, 0.1662, 0.6141], ["C", 0.331, 0.4992, 0.6142], ["C", 0.5021, 0.8331, 0.6136], ["C", 0.5024, 0.3345, 0.6141], ["C", 0.666, 0.6654, 0.6139], ["C", 0.833, 0.0001, 0.6152], ["C", 0.6664, 0.166, 0.6135], ["C", 0.8346, 0.4999, 0.6137], ["C", 0.9982, 0.8321, 0.6145], ["C", 0.9994, 0.3329, 0.6131], ["Si", 0.1674, 0.6673, 0.5703], ["Si", 0.3332, 0.0001, 0.5705], ["Si", 0.167, 0.1665, 0.5707], ["Si", 0.3326, 0.4999, 0.5707], ["Si", 0.5006, 0.8331, 0.5705], ["Si", 0.5005, 0.3334, 0.5706], ["Si", 0.6665, 0.6665, 0.5707], ["Si", 0.833, 0.9998, 0.5711], ["Si", 0.6668, 0.1666, 0.5704], ["Si", 0.8332, 0.4999, 0.5705], ["Si", 0.9993, 0.8329, 0.5708], ["Si", 0.9997, 0.3329, 0.5702], ["C", 0.1667, 0.5, 0.5561], ["C", 0.3333, 0.8333, 0.5561], ["C", 0.1667, 1.0, 0.5561], ["C", 0.3333, 0.3333, 0.5561], ["C", 0.5, 0.6667, 0.5561], ["C", 0.5, 0.1667, 0.5561], ["C", 0.6667, 0.5, 0.5561], ["C", 0.8333, 0.8333, 0.5561], ["C", 0.6667, 1.0, 0.5561], ["C", 0.8333, 0.3333, 0.5561], ["C", 0.0, 0.6667, 0.5561], ["C", 0.0, 0.1667, 0.5561], ["Si", 0.1667, 0.5, 0.5127], ["Si", 0.3333, 0.8333, 0.5127], ["Si", 0.1667, 1.0, 0.5127], ["Si", 0.3333, 0.3333, 0.5127], ["Si", 0.5, 0.6667, 0.5127], ["Si", 0.5, 0.1667, 0.5127], ["Si", 0.6667, 0.5, 0.5127], ["Si", 0.8333, 0.8333, 0.5127], ["Si", 0.6667, 1.0, 0.5127], ["Si", 0.8333, 0.3333, 0.5127], ["Si", 0.0, 0.6667, 0.5127], ["Si", 0.0, 0.1667, 0.5127], ["C", 0.1667, 0.6667, 0.4983], ["C", 0.3333, 0.0, 0.4983], ["C", 0.1667, 0.1667, 0.4983], ["C", 0.3333, 0.5, 0.4983], ["C", 0.5, 0.8333, 0.4983], ["C", 0.5, 0.3333, 0.4983], ["C", 0.6667, 0.6667, 0.4983], ["C", 0.8333, 0.0, 0.4983], ["C", 0.6667, 0.1667, 0.4983], ["C", 0.8333, 0.5, 0.4983], ["C", 0.0, 0.8333, 0.4983], ["C", 0.0, 0.3333, 0.4983], ["Si", 0.1667, 0.6667, 0.455], ["Si", 0.3333, 0.0, 0.455], ["Si", 0.1667, 0.1667, 0.455], ["Si", 0.3333, 0.5, 0.455], ["Si", 0.5, 0.8333, 0.455], ["Si", 0.5, 0.3333, 0.455], ["Si", 0.6667, 0.6667, 0.455], ["Si", 0.8333, 0.0, 0.455], ["Si", 0.6667, 0.1667, 0.455], ["Si", 0.8333, 0.5, 0.455], ["Si", 0.0, 0.8333, 0.455], ["Si", 0.0, 0.3333, 0.455], ["C", 1.0, 0.5, 0.4407], ["C", 0.1667, 0.8333, 0.4407], ["C", 0.0, 0.0, 0.4407], ["C", 0.1667, 0.3333, 0.4407], ["C", 0.3333, 0.6667, 0.4407], ["C", 0.3333, 0.1667, 0.4407], ["C", 0.5, 0.5, 0.4407], ["C", 0.6667, 0.8333, 0.4407], ["C", 0.5, 1.0, 0.4407], ["C", 0.6667, 0.3333, 0.4407], ["C", 0.8333, 0.6667, 0.4407], ["C", 0.8333, 0.1667, 0.4407], ["Si", 1.0, 0.5, 0.3973], ["Si", 0.1667, 0.8333, 0.3973], ["Si", 0.0, 0.0, 0.3973], ["Si", 0.1667, 0.3333, 0.3973], ["Si", 0.3333, 0.6667, 0.3973], ["Si", 0.3333, 0.1667, 0.3973], ["Si", 0.5, 0.5, 0.3973], ["Si", 0.6667, 0.8333, 0.3973], ["Si", 0.5, 1.0, 0.3973], ["Si", 0.6667, 0.3333, 0.3973], ["Si", 0.8333, 0.6667, 0.3973], ["Si", 0.8333, 0.1667, 0.3973], ["C", 0.1667, 0.6667, 0.3828], ["C", 0.3333, 0.0, 0.3828], ["C", 0.1667, 0.1667, 0.3828], ["C", 0.3333, 0.5, 0.3828], ["C", 0.5, 0.8333, 0.3828], ["C", 0.5, 0.3333, 0.3828], ["C", 0.6667, 0.6667, 0.3828], ["C", 0.8333, 0.0, 0.3828], ["C", 0.6667, 0.1667, 0.3828], ["C", 0.8333, 0.5, 0.3828], ["C", 0.0, 0.8333, 0.3828], ["C", 0.0, 0.3333, 0.3828], ["H", 0.1667, 0.6667, 0.3583], ["H", 0.3333, 0.0, 0.3583], ["H", 0.1667, 0.1667, 0.3583], ["H", 0.3333, 0.5, 0.3583], ["H", 0.5, 0.8333, 0.3583], ["H", 0.5, 0.3333, 0.3583], ["H", 0.6667, 0.6667, 0.3583], ["H", 0.8333, 0.0, 0.3583], ["H", 0.6667, 0.1667, 0.3583], ["H", 0.8333, 0.5, 0.3583], ["H", 0.0, 0.8333, 0.3583], ["H", 0.0, 0.3333, 0.3583], ["Si", 0.9966, 0.501, 0.9993], ["Si", 0.1632, 0.8322, 0.9985], ["Si", 0.9969, 0.9979, 0.0003], ["Si", 0.1668, 0.3347, 0.0075], ["Si", 0.3339, 0.6718, 0.9975], ["Si", 0.3312, 0.1641, 0.0006], ["Si", 0.5034, 0.4986, 0.9986], ["Si", 0.6671, 0.832, 0.9994], ["Si", 0.4996, 0.0022, 0.9995], ["Si", 0.6689, 0.3334, 1.0], ["Si", 0.8322, 0.6667, 0.0004], ["Si", 0.8308, 0.1633, 0.0003], ["C", 0.1653, 0.6663, 0.0131], ["C", 0.3306, 0.9977, 0.0143], ["C", 0.1651, 0.1662, 0.0147], ["C", 0.3351, 0.5026, 0.0127], ["C", 0.5008, 0.8348, 0.0135], ["C", 0.4993, 0.3309, 0.0139], ["C", 0.6655, 0.6659, 0.0146], ["C", 0.8327, 0.9992, 0.0146], ["C", 0.667, 0.1666, 0.0146], ["C", 0.8323, 0.5001, 0.0149], ["C", 0.9997, 0.8339, 0.0145], ["C", 0.9985, 0.3336, 0.014], ["Si", 0.1664, 0.6673, 0.0568], ["Si", 0.333, 0.999, 0.0574], ["Si", 0.1663, 0.1659, 0.0586], ["Si", 0.3344, 0.5014, 0.0577], ["Si", 0.5001, 0.8339, 0.0569], ["Si", 0.5007, 0.3329, 0.0573], ["Si", 0.6667, 0.6664, 0.0574], ["Si", 0.8324, 0.999, 0.0576], ["Si", 0.6662, 0.166, 0.0576], ["Si", 0.833, 0.5003, 0.0576], ["Si", 0.9997, 0.833, 0.0575], ["Si", 0.9992, 0.3335, 0.0583], ["C", 0.1667, 0.5, 0.072], ["C", 0.3333, 0.8333, 0.072], ["C", 0.1667, 1.0, 0.072], ["C", 0.3333, 0.3333, 0.072], ["C", 0.5, 0.6667, 0.072], ["C", 0.5, 0.1667, 0.072], ["C", 0.6667, 0.5, 0.072], ["C", 0.8333, 0.8333, 0.072], ["C", 0.6667, 1.0, 0.072], ["C", 0.8333, 0.3333, 0.072], ["C", 0.0, 0.6667, 0.072], ["C", 0.0, 0.1667, 0.072], ["Si", 0.1667, 0.5, 0.1154], ["Si", 0.3333, 0.8333, 0.1154], ["Si", 0.1667, 1.0, 0.1154], ["Si", 0.3333, 0.3333, 0.1154], ["Si", 0.5, 0.6667, 0.1154], ["Si", 0.5, 0.1667, 0.1154], ["Si", 0.6667, 0.5, 0.1154], ["Si", 0.8333, 0.8333, 0.1154], ["Si", 0.6667, 1.0, 0.1154], ["Si", 0.8333, 0.3333, 0.1154], ["Si", 0.0, 0.6667, 0.1154], ["Si", 0.0, 0.1667, 0.1154], ["C", 0.1667, 0.6667, 0.1299], ["C", 0.3333, 0.0, 0.1299], ["C", 0.1667, 0.1667, 0.1299], ["C", 0.3333, 0.5, 0.1299], ["C", 0.5, 0.8333, 0.1299], ["C", 0.5, 0.3333, 0.1299], ["C", 0.6667, 0.6667, 0.1299], ["C", 0.8333, 0.0, 0.1299], ["C", 0.6667, 0.1667, 0.1299], ["C", 0.8333, 0.5, 0.1299], ["C", 0.0, 0.8333, 0.1299], ["C", 0.0, 0.3333, 0.1299], ["Si", 0.1667, 0.6667, 0.1731], ["Si", 0.3333, 0.0, 0.1731], ["Si", 0.1667, 0.1667, 0.1731], ["Si", 0.3333, 0.5, 0.1731], ["Si", 0.5, 0.8333, 0.1731], ["Si", 0.5, 0.3333, 0.1731], ["Si", 0.6667, 0.6667, 0.1731], ["Si", 0.8333, 0.0, 0.1731], ["Si", 0.6667, 0.1667, 0.1731], ["Si", 0.8333, 0.5, 0.1731], ["Si", 0.0, 0.8333, 0.1731], ["Si", 0.0, 0.3333, 0.1731], ["C", 1.0, 0.5, 0.1874], ["C", 0.1667, 0.8333, 0.1874], ["C", 0.0, 0.0, 0.1874], ["C", 0.1667, 0.3333, 0.1874], ["C", 0.3333, 0.6667, 0.1874], ["C", 0.3333, 0.1667, 0.1874], ["C", 0.5, 0.5, 0.1874], ["C", 0.6667, 0.8333, 0.1874], ["C", 0.5, 1.0, 0.1874], ["C", 0.6667, 0.3333, 0.1874], ["C", 0.8333, 0.6667, 0.1874], ["C", 0.8333, 0.1667, 0.1874], ["Si", 1.0, 0.5, 0.2308], ["Si", 0.1667, 0.8333, 0.2308], ["Si", 0.0, 0.0, 0.2308], ["Si", 0.1667, 0.3333, 0.2308], ["Si", 0.3333, 0.6667, 0.2308], ["Si", 0.3333, 0.1667, 0.2308], ["Si", 0.5, 0.5, 0.2308], ["Si", 0.6667, 0.8333, 0.2308], ["Si", 0.5, 1.0, 0.2308], ["Si", 0.6667, 0.3333, 0.2308], ["Si", 0.8333, 0.6667, 0.2308], ["Si", 0.8333, 0.1667, 0.2308], ["C", 0.1667, 0.6667, 0.2453], ["C", 0.3333, 0.0, 0.2453], ["C", 0.1667, 0.1667, 0.2453], ["C", 0.3333, 0.5, 0.2453], ["C", 0.5, 0.8333, 0.2453], ["C", 0.5, 0.3333, 0.2453], ["C", 0.6667, 0.6667, 0.2453], ["C", 0.8333, 0.0, 0.2453], ["C", 0.6667, 0.1667, 0.2453], ["C", 0.8333, 0.5, 0.2453], ["C", 0.0, 0.8333, 0.2453], ["C", 0.0, 0.3333, 0.2453], ["H", 0.1667, 0.6667, 0.2698], ["H", 0.3333, 0.0, 0.2698], ["H", 0.1667, 0.1667, 0.2698], ["H", 0.3333, 0.5, 0.2698], ["H", 0.5, 0.8333, 0.2698], ["H", 0.5, 0.3333, 0.2698], ["H", 0.6667, 0.6667, 0.2698], ["H", 0.8333, 0.0, 0.2698], ["H", 0.6667, 0.1667, 0.2698], ["H", 0.8333, 0.5, 0.2698], ["H", 0.0, 0.8333, 0.2698], ["H", 0.0, 0.3333, 0.2698], ["O", 0.8393, 0.1833, 0.6661], ["O", 0.7845, 0.5199, 0.8193], ["O", 0.564, 0.9202, 0.9002], ["O", 0.1564, 0.1759, 0.715], ["O", 0.7459, 0.8355, 0.9048], ["O", 0.2424, 0.0677, 0.7816], ["Sc", 0.5134, 0.8539, 0.6967], ["Sc", 0.1588, 0.0042, 0.9325], ["O", 0.2694, 0.4944, 0.7238], ["O", 0.3945, 0.2697, 0.9053], ["O", 0.4976, 0.446, 0.7247], ["O", 0.8347, 0.6675, 0.9631], ["Sc", 0.8335, 0.3166, 0.9317], ["O", 0.1501, 0.6409, 0.8349], ["O", 0.9783, 0.4901, 0.9622], ["O", 0.0613, 0.7341, 0.7744], ["O", 0.9558, 0.3314, 0.8445], ["Sc", 0.9729, 0.6478, 0.9314], ["O", 0.4591, 0.3707, 0.8502], ["Sc", 0.7005, 0.0928, 0.8764], ["Sc", 0.5582, 0.7523, 0.8747], ["O", 0.7393, 0.068, 0.7927], ["O", 0.4888, 0.4966, 0.6654], ["Al", 0.3827, 0.4099, 0.8858], ["Sc", 0.8893, 0.8054, 0.8805], ["Sc", 0.1004, 0.4314, 0.754], ["O", 0.1516, 0.8306, 0.9606], ["Sc", 0.4491, 0.5706, 0.753], ["O", 0.6564, 0.8152, 0.6671], ["O", 0.6403, 0.2243, 0.9034], ["Sc", 0.7498, 0.1866, 0.7514], ["O", 0.1444, 0.2046, 0.835], ["O", 0.6766, 0.3272, 0.6658], ["O", 0.6121, 0.223, 0.7834], ["O", 0.9553, 0.9917, 0.7966], ["O", 0.3481, 0.1712, 0.6665], ["O", 0.3074, 0.0098, 0.8507], ["O", 0.5473, 0.8755, 0.8357], ["O", 0.2743, 0.7333, 0.8902], ["Sc", 0.9594, 0.1386, 0.6955], ["Sc", 0.177, 0.6772, 0.6905], ["Sc", 0.2954, 0.3889, 0.8119], ["O", 0.323, 0.8129, 0.7199], ["O", 0.6736, 0.3256, 0.9623], ["Sc", 0.5122, 0.2967, 0.7535], ["O", 0.3471, 0.0047, 0.9111], ["Al", 0.2414, 0.8771, 0.8809], ["O", 0.5839, 0.7412, 0.7244], ["O", 0.8709, 0.1755, 0.9056], ["O", 0.0129, 0.8295, 0.8409], ["O", 0.5134, 0.4985, 0.9621], ["Sc", 0.7863, 0.3366, 0.8173], ["Sc", 0.3446, 0.7071, 0.8157], ["O", 0.8169, 0.6512, 0.6663], ["Sc", 0.0281, 0.1903, 0.8757], ["Sc", 0.9986, 0.6718, 0.816], ["O", 0.803, 0.6246, 0.9055], ["Sc", 0.5423, 0.0334, 0.8088], ["O", 0.6188, 0.0433, 0.7199], ["O", 0.8017, 0.6937, 0.7334], ["O", 0.7114, 0.7335, 0.8472], ["O", 0.3412, 0.6872, 0.9608], ["O", 0.4984, 0.5807, 0.9006], ["Sc", 0.3139, 0.3714, 0.6958], ["O", 0.1667, 0.8384, 0.666], ["Al", 0.7468, 0.8167, 0.7469], ["O", 0.0082, 0.006, 0.6665], ["Sc", 0.178, 0.0149, 0.6913], ["O", 0.0034, 0.0055, 0.9627], ["Sc", 0.0786, 0.0732, 0.7567], ["O", 0.3151, 0.1523, 0.9634], ["O", 0.683, 0.8346, 0.9621], ["O", 0.4684, 0.4274, 0.7861], ["Sc", 0.1189, 0.5198, 0.8746], ["O", 0.9681, 0.4865, 0.9041], ["Sc", 0.746, 0.893, 0.8159], ["O", 0.3758, 0.8747, 0.7881], ["O", 0.6517, 0.7365, 0.7823], ["O", 0.8736, 0.9944, 0.7349], ["O", 0.0273, 0.037, 0.9027], ["O", 0.094, 0.8947, 0.7291], ["Sc", 0.6595, 0.6353, 0.6926], ["O", 0.9199, 0.3507, 0.783], ["Sc", 0.6618, 0.6496, 0.9337], ["Sc", 0.2769, 0.9182, 0.7541], ["O", 0.1513, 0.3199, 0.6655], ["O", 0.0019, 0.5774, 0.7213], ["O", 0.3862, 0.1156, 0.7273], ["O", 0.4132, 0.5794, 0.8371], ["O", 0.8365, 0.1642, 0.963], ["Sc", 0.8599, 0.3926, 0.695], ["O", 0.0135, 0.5085, 0.6639], ["O", 0.624, 0.1808, 0.844], ["O", 0.341, 0.6827, 0.666], ["O", 0.1233, 0.2725, 0.7765], ["O", 0.9378, 0.2888, 0.723], ["Sc", 0.146, 0.0224, 0.8221], ["O", 0.5001, 0.9956, 0.6647], ["O", 0.8468, 0.0485, 0.8498], ["O", 0.0778, 0.8233, 0.9015], ["O", 0.2857, 0.551, 0.7836], ["Al", 0.971, 0.7093, 0.739], ["Sc", 0.8446, 0.0045, 0.9342], ["Sc", 0.6071, 0.5483, 0.8232], ["O", 0.6853, 0.3164, 0.7263], ["Sc", 0.5383, 0.1566, 0.6948], ["O", 0.4958, 0.0147, 0.962], ["Sc", 0.4702, 0.1983, 0.8705], ["Sc", 0.4937, 0.1953, 0.937], ["O", 0.2059, 0.3893, 0.8843], ["Sc", 0.3995, 0.8463, 0.9303], ["Sc", 0.9595, 0.1943, 0.8094]]}, "definitions": "The barrier for holes is the channel's valence edge less the insulator's, and that for electrons is the insulator's conduction edge less the channel's. By our own rule, the glass's valence edge passes over one filled level for every 20 anions, which in oxides usually puts it 0.2 to 0.7 eV under the highest, and with nitrogen can put it further. Its conduction edge passes over up to as many empty levels that are spread over fewer than ten atoms.", "run_times": ["r²SCAN and HSE06 on the channel's crystal (8 atoms): 8 s on 16 vCPUs (Intel Xeon).", "melt, quench and vibrations of the glass with PET-MAD, 6 runs (105 atoms): 1,690 to 1,758 s each on 4 vCPUs (AMD EPYC).", "r²SCAN relaxation of the glass in the DFT code, 6 runs (105 atoms): 90 to 302 s each on 16 vCPUs (AMD EPYC, Intel Xeon).", "levels of the glass in the DFT code, once with HSE06 and twice with dielectric-dependent PBE0, 6 runs (105 atoms): 228 to 776 s each on 16 vCPUs (AMD EPYC, Intel Xeon).", "melt and quench of the insulator on the channel with PET-MAD, 10 runs (280 atoms): 780 to 4,178 s each on 16 vCPUs (AMD EPYC).", "r²SCAN relaxation of the stack in the DFT code, 10 runs (376 atoms): 167 to 543 s each on 16 vCPUs (AMD EPYC, Intel Xeon)."]}